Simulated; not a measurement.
{"formula": "Sc2AgAu2Zn3", "space_group": "P-4m2", "property": "Mössbauer parameters", "of": {"nucleus": "197Au"}, "method": {"name": "r²SCAN", "program": "dft", "known_error": "Those of linear gold(I) were 11 to 38% too small, and those of square-planar gold(III) up to 1.9 mm/s off, most of all where the measured one is near zero."}, "notes": ["Spin–orbit coupling is left out, which can move the gradients at and beside Au. In our tests it moved some heavy elements' by next to nothing, and Bi's in Bi₂Se₃ by over half.", "The line was fitted to shifts from −1.47 to +2.45 mm/s, so one outside that range may be further off."], "values": {"sites": {"Au1": {"isomer_shift_mm_per_s": null, "quadrupole_splitting_mm_per_s": -0.4, "Vzz_1e21_V_per_m2": -3.73, "asymmetry": 0, "Vzz_axis": "along c"}, "Au2": {"isomer_shift_mm_per_s": null, "quadrupole_splitting_mm_per_s": 0.31, "Vzz_1e21_V_per_m2": 2.91, "asymmetry": 0, "Vzz_axis": "along c"}}}, "structure": {"cell": {"a": 4.569, "c": 6.493}, "sites": [["Sc", "2g", 0, 0.5, 0.2534], ["Ag", "1a", 0, 0, 0], ["Au", "1b", 0.5, 0.5, 0], ["Au", "1d", 0, 0, 0.5], ["Zn", "1c", 0.5, 0.5, 0.5], ["Zn", "2g", 0, 0.5, 0.7438]], "relaxed_in": "r²SCAN", "starting_structure": "a calculated one from the Open Quantum Materials Database"}, "ground_state": {"method": "r²SCAN", "program": "dft", "energy_above_hull_meV_per_atom": 45, "magnetic_order": "none"}, "notes_on_the_results": {"notes": ["The parameters are for atoms at rest. Velocities are for the γ ray of 77.3 keV. The splitting has the sign of eQVzz, for the ground level's tabulated quadrupole moment Q of +547 mb (Stone, IAEA, INDC(NDS)-0833, 2021). A site's number counts its element's sites in the structure's order.", "At Au1 the isomer shift comes out as +4.80 mm/s.", "At Au2 the isomer shift comes out as +4.88 mm/s.", "By Löwdin's projections in the DFT code, Au1's d orbitals hold 9.65 electrons, and dxy + dx²−y² − (dxz + dyz)/2 − dz² is 0.00, with z along the axis of Vzz; Au2's d orbitals hold 9.64 electrons, and dxy + dx²−y² − (dxz + dyz)/2 − dz² is 0.00, with z along the axis of Vzz. These counts move charge from anions to cations, so they compare only between sites with like neighbours, and to about 0.03 electron. A positive imbalance makes Vzz more positive, but uneven p orbitals, which aren't counted, often outweigh it.", "The isomer shift is against a source in Pt, from the density at the nucleus by a straight line that is fitted to the measured shifts of 12 sites. It misses those by nearly a fifth of their range, so the shift isn't given as a value."]}, "run_times": {"this_property": ["r²SCAN single point with electric field gradients (8 atoms, 2,916 k-points): 2.1 min on 4 vCPUs (Intel Xeon).", "r²SCAN single point with electric field gradients on a coarser k-mesh as a check (8 atoms, 1,372 k-points): 30 s on 4 vCPUs (Intel Xeon).", "r²SCAN single point (8 atoms, 640 k-points): 34 s on 4 vCPUs (AMD EPYC).", "Together these used 13 vCPU-minutes."]}}